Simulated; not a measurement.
{"formula": "BiI", "space_group": "C2/m", "property": "large polarons", "method": {"name": "r²SCAN+rVV10, by Fröhlich's model and Feynman's solution of it, from the band masses, the Born charges and the vibrations at Γ, with the response to a field in r²SCAN", "program": "dft", "known_error": "In our tests on six simple semiconductors and halides, the electrons' coupling lay within 20% of the value that follows from measurements in five (listed by Devreese, arXiv:cond-mat/0004497) and was half of it in CuCl (whose measured phonon we took from memory), and holes, edges of d or f bands and compounds of Pb, Bi or Po weren't tested."}, "notes": ["Spin–orbit coupling is left out. Where an edge is made of the levels of Bi or I, other than s levels, it can change that carrier's mass severalfold, and the other values change with the mass.", "Masses are in electron masses, at the polar phonons' energy from each band edge, and α is the Fröhlich coupling. The model leaves out short-range forces, which can trap a carrier whatever its α.", "Here k is in the reciprocal vectors of the cell that is given.", "The remaining notes are on the crystal's structure and ground state.", "Without spin–orbit coupling, the gap in r²SCAN+rVV10 of a compound of Pb, Bi or Po can be far wider than the real one, as it is in PbTe and Bi₂Te₃.", "With spin–orbit coupling a gap in r²SCAN+rVV10 is usually too narrow, so it needn't be nearer the real one than the gap without."], "caution": "Some of these results are doubtful; see the notes after them.", "values": {"electron_frohlich_coupling": 0.83, "electron_polaron_binding_meV": 9.4, "electron_polaron_mass_m_e": 0.25, "hole_frohlich_coupling": null, "hole_polaron_binding_meV": null, "hole_polaron_mass_m_e": null, "mean_longitudinal_polar_phonon_meV": 12}, "structure": {"cell": {"a": 14.805, "b": 4.363, "c": 10.571, "beta": 108.4}, "sites": [["Bi", "4i", 0.1772, 0, 0.4898], ["Bi", "4i", 0.2065, 0, 0.7896], ["I", "4i", 0.1354, 0, 0.1192], ["I", "4i", 0.4511, 0, 0.2739]], "relaxed_in": "r²SCAN+rVV10", "starting_structure": "a measured one from the Crystallography Open Database"}, "ground_state": {"method": "r²SCAN+rVV10", "program": "dft", "energy_above_hull_meV_per_atom": 12, "magnetic_order": "none"}, "notes_on_the_results": {"notes": ["ε∞ is 8.70 and ε₀ is 16.8, and 1/ε∞ − 1/ε₀, as a mean over directions, is 0.0483. The longitudinal polar modes that screen most lie between 9 and 16 meV.", "Electrons, at the zone-boundary point k = (1, 0, 0): the conductivity mass is 0.20, and α uses ⟨√m⟩² = 0.27. Summed over the polar modes, α is 0.83, and with a mean phonon of 11 meV the length √(ħ/2mω) is 35.8 Å. The polaron is bound by 9.4 meV, and its mass is 0.25. With the band's anisotropy, the coupling adds to the polaron's mass, to first order, as α = 1.17 would in a round band. By direction and band, the masses run from about 0.10 to 2.4 or more, so one mass stands for them only roughly.", "Holes, at the zone-boundary point k = (1, 0, −0.5): the conductivity mass is 0.67, and α uses ⟨√m⟩² = 1.2. Summed over the polar modes, α is 1.78, and with a mean phonon of 11 meV the length √(ħ/2mω) is 16.9 Å. The polaron is bound by 20.3 meV, and its mass is 1.1. With the band's anisotropy, the coupling adds to the polaron's mass, to first order, as α = 2.62 would in a round band. By direction and band, the masses run from about 0.44 to 84 or more, so one mass stands for them only roughly. Another valley at Γ, 0.08 eV further from the gap, is left out. None of these numbers for the holes counts as a value, since in some directions their band turns back short of the energy at which its mass is fitted, so that the fitted masses jump from one direction to the next.", "Each band within 0.12 eV of an edge is calculated out to 0.4 Å⁻¹ from it, and interpolated smoothly between the calculated directions. The conductivity mass is from the carriers' mean squared speed in those bands, by Boltzmann's weights. Their kT is set to two fifths of the phonons' energy, so that a parabolic band's current would be carried at that energy.", "For the coupling and the range of masses, a band is taken as a parabola in each direction, which understates α and the polaron's mass where it flattens further out. Where it doesn't reach the phonons' energy, the parabola is fitted where it comes nearest to that, and is rough. In the coupling, a split-off band counts by its Boltzmann factor at 300 K, or is left out if it's over 0.04 eV away and flat in some direction. A polaron's mass is the conductivity mass times the factor that Feynman's whole solution gives for the ellipsoid that best fits its band.", "With so narrow a calculated gap, ε∞ and a light band's mass can be far off, and the polarons' values with them.", "Spin–orbit coupling closes the gap in r²SCAN+rVV10, so these values, which leave it out, may be far off."]}, "run_times": {"this_property": ["r²SCAN+rVV10 finite-difference Γ-point phonons with their ground state (8 atoms, 80 k-points): 55 s on 16 vCPUs (AMD EPYC).", "r²SCAN DFPT permittivity and Born charges with their ground state (8 atoms, 80 k-points, 360-point k-mesh for the density and further k-points of its own for the field's response): 89 s on 16 vCPUs (AMD EPYC).", "r²SCAN+rVV10 single point with band energies, 2 runs (8 atoms, 80 k-points, bands at 105 k-points): 12 to 21 s each on 16 vCPUs (Intel Xeon).", "r²SCAN+rVV10 single point with band energies, 3 runs (8 atoms, 80 k-points, bands at 5 k-points): 10 to 11 s each on 4 vCPUs (AMD EPYC), summing to 31 s.", "r²SCAN+rVV10 single point with band energies (8 atoms, 80 k-points, bands at 169 k-points): 50 s on 4 vCPUs (Intel Xeon).", "Together these used 53 vCPU-minutes."]}}